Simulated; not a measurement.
{"formula": "Cs2MgSn3Se8", "space_group": "P2_12_12_1", "property": "the gap and the moments in a hybrid functional", "method": {"name": "a hybrid functional, starting from the crystal as relaxed in r²SCAN+rVV10", "program": "dft", "settings": {"hybrid": "B3LYP"}, "run_in": "B3LYP", "as_run": ["The DFT code calculated the crystal as relaxed in r²SCAN+rVV10, with no atom moved, in B3LYP, which has 20% exact exchange at every range, with parameters fitted to molecules."], "in_general": "Bands and any moments are made self-consistent in the hybrid from the ground state's magnetic order, with atoms held and without spin–orbit coupling. The less a crystal screens, the more exact exchange it needs. In our tests against 125 nonmagnetic solids' measured gaps, HSE06 was mostly nearer where PBE0 gave under 5 eV, which averaged 0.5 too wide. PBE0 was nearer above. Beyond 6.5 eV both fell short. The DFT code gives the levels and the moments, and our own scripts find the band edges among them."}, "notes": ["The DFT code calculated the crystal as relaxed in r²SCAN+rVV10, with no atom moved, in B3LYP, which has 20% exact exchange at every range, with parameters fitted to molecules."], "structure": {"cell": {"a": 7.93, "b": 12.675, "c": 18.502}, "sites": [["Cs", "4a", 0.2426, 0.1835, 0.1545], ["Cs", "4a", 0.2483, 0.8753, 0.0524], ["Mg", "4a", 0.0171, 0.998, 0.3459], ["Sn", "4a", 0.0043, 0.4822, 0.6525], ["Sn", "4a", 0.232, 0.4289, 0.9848], ["Sn", "4a", 0.2392, 0.4443, 0.3209], ["Se", "4a", 0.0104, 0.1166, 0.9529], ["Se", "4a", 0.0144, 0.1114, 0.739], ["Se", "4a", 0.0268, 0.8791, 0.2329], ["Se", "4a", 0.035, 0.8737, 0.4564], ["Se", "4a", 0.2338, 0.6254, 0.1571], ["Se", "4a", 0.2379, 0.6258, 0.9519], ["Se", "4a", 0.2466, 0.8637, 0.85], ["Se", "4a", 0.2483, 0.6416, 0.3548]], "relaxed_in": "r²SCAN+rVV10", "starting_structure": "a measured one from the Crystallography Open Database"}, "values": {"band_gap_by_B3LYP_in_eV": 2.45}, "notes_on_the_results": {"notes": ["Band gap (B3LYP): 2.45 eV, direct, at Γ. r²SCAN+rVV10's own gap is 1.65 eV, and direct."]}, "run_times": {"this_calculation": ["B3LYP single point with band energies (56 atoms, 4 k-points, bands at 1 k-point): 3.5 min on 32 vCPUs (Intel Xeon)."]}}